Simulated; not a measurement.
{"formula": "KAg2PSe3S", "space_group": "Cm", "property": "Bader charges", "method": {"name": "r²SCAN+rVV10, with Bader's analysis of the density", "program": "our DFT code", "known_error": "In our tests on over 100 crystals, our DFT code's and VASP's mean charges of an element differed by 0.01 e in the median, and by about 0.3 e at most, in perchlorates, where our DFT code's match a calculation with all the electrons."}, "notes": ["A Bader charge is not an oxidation state: in a salt it's usually smaller, and in an alloy it also counts how the atoms share the space.", "Our own script averages the atoms' charges, and gives any maximum of the density on a bond between two like atoms of a non-metal or metalloid to those atoms.", "The remaining notes are on the crystal's structure and ground state.", "r²SCAN+rVV10 puts Cu's and Ag's filled d levels too high, so such a compound's gap is typically 0.6 to 1.1 eV too narrow, and can close."], "structure": {"cell": {"a": 8.324, "b": 9.743, "c": 6.325, "beta": 130.02}, "sites": [["K", "2a", 0, 0, 0], ["Ag", "4b", 0.0139, 0.2564, 0.5034], ["P", "2a", 0.5115, 0, 0.0224], ["Se", "2a", 0.177, 0, 0.6419], ["Se", "4b", 0.1549, 0.311, 0.012], ["S", "2a", 0.5505, 0, 0.377]], "relaxed_in": "r²SCAN+rVV10", "starting_structure": "a calculated one from the Open Quantum Materials Database"}, "values": {"mean_charges_e": {"K": 0.82, "Ag": 0.37, "P": 0.8, "Se": -0.52, "S": -0.79}, "mean_basin_volumes_Å3": {"K": 20.3, "Ag": 23.0, "P": 13.7, "Se": 29.8, "S": 26.9}}, "ground_state": {"method": "r²SCAN+rVV10", "program": "our DFT code", "energy_above_hull_meV_per_atom": 6, "magnetic_order": "none"}, "run_times": {"this_property": ["Our DFT code, r²SCAN+rVV10 single point with Bader charges (8 atoms, 192 k-points): 55 s on 4 vCPUs (Intel Xeon)."]}}